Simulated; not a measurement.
{"formula": "SrLa2S2F4", "space_group": "I4/mmm", "property": "point defect", "of": {"defect": "Sr vacancy"}, "method": {"name": "r²SCAN supercell at one k-point, searched from several starting structures in PBEsol, corrected for its size, and set against HSE06's band edges", "program": "VASP 6.6.1, with our DFT code for the band edges and the permittivity, and pydefect 0.10.1 for the correction"}, "notes": ["Charges from +2 to −2 were calculated, in a supercell of 81 atoms whose images lie 12.2 Å apart. There, at one mean-value k-point, away from Γ, VASP relaxed 15 defect structures with PBEsol, and then, with r²SCAN, the best at each charge that the defect held. A relaxation stops, often at its first step in the second functional, once it is predicted to gain under 4 meV more in the first or 8 meV in the second, and that gain is counted. One that runs out of steps may have up to 50 meV left. The size correction (after Kumagai and Oba) uses a static permittivity of 11.3 to 14.9 by axis.", "The remaining notes are on the crystal's structure and ground state.", "The gap in r²SCAN is typically 20 to 30% too narrow, by our tests."], "caution": "Some of these results are doubtful; see the notes after them.", "values": {"stable_charges": null, "transition_levels": null, "formation_energy_with_fermi_level_at_valence_band_top_eV": null, "formation_energy_with_fermi_level_in_mid_gap_eV": null}, "structure": {"cell": {"a": 4.062, "c": 19.747}, "sites": [["Sr", "2a", 0, 0, 0], ["La", "4e", 0, 0, 0.345], ["S", "4e", 0, 0, 0.1966], ["F", "8g", 0, 0.5, 0.0726]], "relaxed_in": "r²SCAN", "starting_structure": "a calculated one, made by putting other elements into a structure from the Materials Project or the Crystallography Open Database and relaxing it with the learned potential PET-OMat"}, "ground_state": {"method": "r²SCAN", "program": "our DFT code", "energy_above_hull_meV_per_atom": 1, "magnetic_order": "none"}, "notes_on_the_results": {"notes": ["The band edges are HSE06's, by our DFT code, 2.7 eV apart. Aligned by the mean electrostatic potential, HSE06's valence-band top lies 0.33 eV below r²SCAN's, and its conduction-band bottom 0.18 eV above r²SCAN's, whose gap is 2.24 eV with the supercell's settings. Unless it is said below, a deep level stays put while those edges move, so its depth changes by that edge's shift.", "The defect's levels aren't settled, since at a charge of 0 a run didn't finish or didn't settle.", "The study goes on without counting those runs of the defect, so none of the numbers below is settled. As the Fermi level rises through the gap, the defect's charge goes from 0 to −2. (0/−2) lies 0.94 eV above the valence-band top and 1.81 eV below the conduction-band bottom. It takes more than one electron at once, but there the charge −1 lies 0.06 eV higher with its hole self-trapped (and its self-interaction taken out), so near that a negative U isn't shown.", "At a charge of −2, its 8 nearest F (at first 2.49 Å away) move about 0.15 Å outwards. At a charge of 0, its 8 nearest F (at first 2.49 Å away) move by 0.1 to 0.7 Å outwards, and two S have formed a bond of 2.09 Å.", "Formation energy, not settled: 1.61 eV with the Fermi level in mid-gap (2.49 eV at the valence-band top and −1.13 eV at the conduction-band bottom), under the conditions of growth that favour the defect most, with a chemical potential, counted from the element at 0 K, of −5.06 eV for Sr, in equilibrium with elemental S, solid SrF₂ from the Materials Project, solid LaSF from the Materials Project and solid La₂SF₄ from OQMD. Under the conditions that favour it least, it costs 3.35 eV more. Where the energy is below zero, the defect would form until it had moved the Fermi level.", "At a charge of −1 the defect can capture an electron from the conduction-band bottom, which frees 1.87 eV. Its luminescence isn't settled, since its levels aren't, so these numbers are only for information. The atoms then move, by 4.0 amu^½ Å in mass-weighted distance, and give 1.08 eV to phonons, so the emission peaks at 0.80 eV. Of that relaxation, 0.31 eV is the correction for the cell's size, mostly for the ions' polarisation beyond it. The motion and its forces are only those within the cell. By the forces that set off that motion, the phonons' mean energy is 27 meV, and so the Huang–Rhys factor is 40. That makes the band 0.40 eV wide at half its height in the cold, and 0.58 eV at 300 K. The two states' parabolas cross 0.15 eV up, which is the classical barrier to capture without light. Any error in HSE06's gap passes into these energies. This capture is at the level (−1/−2), 0.87 eV above the valence-band top and 1.87 eV below the conduction-band bottom. That isn't among the levels above, since the state at a charge of −1 misses being stable by 0.06 eV where it comes nearest. In that state the hole traps itself. It is shared by two S, which close from 3.51 to 2.98 Å and hold 36% of its orbital each.", "At a charge of +2 and 0 at least one starting structure didn't settle, or rearranged the whole cell, and is left out. At a charge of 0 or above, the vacancy's holes can bond the anions around it in many ways. So further starting structures brought those anions together, or moved one towards the empty site. The most promising new structures, if any, were also relaxed in r²SCAN, and count where it finds them clearly lower. A still lower one isn't ruled out. Much of the conduction-band bottom lies on La, whose 4f levels r²SCAN misplaces, so the defect's levels are less sure than usual."], "on_the_method": {"known_error": "This sort of defect wasn't checked systematically, but donors' levels deeper than 0.1 eV were 0.4 eV from measured ones on average, and anion vacancies' 0.6 eV; formation energies were 0.5 eV off for Schottky and Frenkel pairs, nearly all in halides, and a like calculation of neutral oxygen vacancies was 0.8 eV off."}}, "run_times": {"this_property": ["Our DFT code, r²SCAN single point (9 atoms, 64 k-points): 6 s on 4 vCPUs (Intel Xeon).", "Our DFT code, HSE06 single point with band energies (9 atoms, 64 k-points, bands at 1 k-point): 9.2 min on 16 vCPUs (Intel Xeon).", "Our DFT code, r²SCAN single point with band energies (9 atoms, 147 k-points, bands at 4 k-points): 8 s on 4 vCPUs (Intel Xeon).", "Our DFT code, r²SCAN DFPT Γ-point phonons, permittivity and Born charges with their ground state (9 atoms, 100 k-points, further k-points of its own for the field's response): 20 s on 16 vCPUs (AMD EPYC).", "pydefect, finite-size charge corrections, 13 runs: 2 to 4 s each on 4 vCPUs, summing to 37 s.", "Its runs, timed or not, include those on the perfect crystal, and any on an element, but not those behind its hull of competing phases."]}}